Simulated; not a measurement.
{"formula": "Tl3Bi2AsTe6", "space_group": "C2/m", "property": "orbital make-up of the electronic states", "method": {"name": "r²SCAN+rVV10, with Löwdin's projections of the states", "program": "our DFT code", "known_error": "In our tests on 61 crystals, our DFT code and VASP agreed within 0.05 eV on a centre and 1 point on a share nine times in ten, but another choice of orbitals often changes a share by 10 to 60% of itself, and typically moves a centre by 0.1 eV, or by 0.3 for an early metal's d and 0.7 for a metal's p."}, "notes": ["Our DFT code projects the states on free atoms' orbitals, made orthogonal by Löwdin's method, and our own script averages over energy, so counts and shares are approximate.", "A shell's centre is the mean energy of the middle 80% of its filled states, over all its element's atoms, and its marks are the means around their 10% and 90% points. Its count includes its share of the bonds, so a formally empty shell has one too.", "Energies are from the valence-band top, and states are counted down to −17 eV. A shell may have gaps between its marks, so its centre is a mean and needn't be a level. Weight in a distant band can pull a mark far out, and the centre too.", "The shares of the highest filled and the lowest empty state are means over any states that are degenerate with them. Those within 0.3 eV can differ, since a flatter band nearby can outweigh that state.", "The rest of the states lies in shells that aren't named, such as most elements' outer s, or in no orbital, as between the atoms.", "These states are calculated without spin–orbit coupling, which would split Bi 6p, Te 5p and Tl 6p, and could mix or swap the make-up of the band edges.", "The remaining notes are on the crystal's structure and ground state.", "Without spin–orbit coupling, the gap in r²SCAN+rVV10 of a compound of Pb, Bi or Po can be far wider than the real one, as it is in PbTe and Bi₂Te₃.", "With spin–orbit coupling a gap in r²SCAN+rVV10 is usually too narrow, so it needn't be nearer the real one than the gap without."], "structure": {"cell": {"a": 7.683, "b": 13.269, "c": 8.213, "beta": 107.99}, "sites": [["Tl", "2a", 0, 0, 0], ["Tl", "4g", 0, 0.3225, 0], ["Bi", "4h", 0, 0.1655, 0.5], ["As", "2d", 0, 0.5, 0.5], ["Te", "4i", 0.2622, 0, 0.7236], ["Te", "8j", 0.2274, 0.3436, 0.7153]], "relaxed_in": "r²SCAN+rVV10", "starting_structure": "a calculated one from the Alexandria database"}, "values": {"filled_shells": {"Tl 6s": {"electrons_per_atom": 1.9, "centre_eV": -5.15, "lower_mark_eV": -6.5, "upper_mark_eV": -1.1}, "Tl 6p": {"electrons_per_atom": 1.2, "centre_eV": -4.06, "lower_mark_eV": null, "upper_mark_eV": -1.2}, "Bi 6s": {"electrons_per_atom": 2.0, "centre_eV": -10.87, "lower_mark_eV": -12.9, "upper_mark_eV": -4.6}, "Bi 6p": {"electrons_per_atom": 2.6, "centre_eV": -3.65, "lower_mark_eV": -9.0, "upper_mark_eV": -1.9}, "As 4s": {"electrons_per_atom": 2.0, "centre_eV": -10.62, "lower_mark_eV": -13.2, "upper_mark_eV": -3.2}, "As 4p": {"electrons_per_atom": 2.9, "centre_eV": -3.95, "lower_mark_eV": -8.7, "upper_mark_eV": -2.1}, "Te 5s": {"electrons_per_atom": 1.8, "centre_eV": -10.91, "lower_mark_eV": -12.6, "upper_mark_eV": -7.7}, "Te 5p": {"electrons_per_atom": 4.3, "centre_eV": -2.37, "lower_mark_eV": -5.5, "upper_mark_eV": -0.8}}, "shares_within_0.3_eV_of_the_valence_band_top_percent": {"Te 5p": 62, "Tl 6s": 18, "Bi 6p": 5, "As 4p": 5, "Te 5s": 3, "Tl 6p": 2, "As 4s": 2, "Bi 6s": 1, "the rest": 2}, "shares_within_0.3_eV_of_the_conduction_band_bottom_percent": {"Tl 6p": 23, "Bi 6p": 20, "As 4p": 20, "Te 5p": 17, "Te 5s": 15, "Tl 6s": 1, "the rest": 3}, "shares_of_the_highest_filled_state_percent": {"Te 5p": 65, "Tl 6s": 22, "As 4s": 5, "Bi 6s": 4, "Te 5s": 1, "the rest": 3}, "shares_of_the_lowest_empty_state_percent": {"Bi 6p": 31, "Te 5s": 20, "As 4p": 20, "Tl 6p": 17, "Te 5p": 9, "the rest": 3}}, "ground_state": {"method": "r²SCAN+rVV10", "program": "our DFT code", "energy_above_hull_meV_per_atom": 14, "magnetic_order": "none"}, "notes_on_the_results": {"notes": ["Part of Tl 6p lies far down, among the s bands, which pull its lower mark down to −11.6 eV, so that isn't given as a value."]}, "run_times": {"this_property": ["Our DFT code, r²SCAN+rVV10 single point with density of states (12 atoms, 100 k-points, 567-point k-mesh for the density of states): 27 s on 16 vCPUs (AMD EPYC)."]}}